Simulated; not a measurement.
{"formula": "KLaGeSe4", "space_group": "P2_1", "property": "infrared spectrum", "method": {"name": "r²SCAN+rVV10, from the harmonic vibrations at Γ and the Born charges, with the response to a field in r²SCAN", "program": "dft", "known_error": "In our tests of r²SCAN on 200 measured infrared and Raman lines of 41 crystals, half of the frequencies were within 1.6% and nine in ten within 7%, soft ones worst, but no intensity was compared with a measurement."}, "notes": ["By symmetry, the optical modes are 20A + 19B, seen in both Raman and infrared spectra.", "Only a few kinds of bond are examined in naming a mode's motion, so it may also stretch others.", "The lines are at their harmonic, transverse frequencies. Stability away from Γ wasn't calculated. Intensities are areas, averaged over directions and for a mole of the formula as it's written. A relative one has the largest as 100. Brackets give the direction of the field that is absorbed. Only the main shares of the kinetic energy are given.", "The remaining notes are on the crystal's structure and ground state.", "The gap in r²SCAN+rVV10 is typically 20 to 30% too narrow, by our tests."], "caution": "Some of these results are doubtful; see the notes after them.", "values": {"infrared_active_lines": 39, "strongest_line_cm-1": 301, "its_intensity_km_per_mol": 162, "total_intensity_km_per_mol": 1147, "highest_polar_longitudinal_frequency_cm-1": 315, "lines": [{"frequency_cm-1": 51, "symmetry": "B (⊥ b)", "relative_intensity": 0, "raman_active": true, "kinetic_energy": "Se 85%"}, {"frequency_cm-1": 54, "symmetry": "A (∥ b)", "relative_intensity": 15, "raman_active": true, "kinetic_energy": "Se 61%, La 24%"}, {"frequency_cm-1": 56, "symmetry": "A (∥ b)", "relative_intensity": 8, "raman_active": true, "kinetic_energy": "Se 68%, La 17%"}, {"frequency_cm-1": 59, "symmetry": "A (∥ b)", "relative_intensity": 2, "raman_active": true, "kinetic_energy": "Se 64%, K 16%"}, {"frequency_cm-1": 66, "symmetry": "B (⊥ b)", "relative_intensity": 1, "raman_active": true, "kinetic_energy": "K 39%, La 34%, Se 23%"}, {"frequency_cm-1": 68, "symmetry": "A (∥ b)", "relative_intensity": 5, "raman_active": true, "kinetic_energy": "Se 67%, Ge 16%"}, {"frequency_cm-1": 70, "symmetry": "A (∥ b)", "relative_intensity": 2, "raman_active": true, "kinetic_energy": "K 44%, La 28%, Se 24%"}, {"frequency_cm-1": 72, "symmetry": "B (⊥ b)", "relative_intensity": 1, "raman_active": true, "kinetic_energy": "Se 46%, K 32%, Ge 15%"}, {"frequency_cm-1": 77, "symmetry": "B (⊥ b)", "relative_intensity": 4, "raman_active": true, "kinetic_energy": "K 48%, Se 38%"}, {"frequency_cm-1": 79, "symmetry": "A (∥ b)", "relative_intensity": 0, "raman_active": true, "kinetic_energy": "Se 38%, K 31%, La 19%"}, {"frequency_cm-1": 89, "symmetry": "A (∥ b)", "relative_intensity": 0, "raman_active": true, "kinetic_energy": "K 62%, Se 20%"}, {"frequency_cm-1": 91, "symmetry": "B (⊥ b)", "relative_intensity": 2, "raman_active": true, "kinetic_energy": "Se 65%, K 17%"}, {"frequency_cm-1": 95, "symmetry": "B (⊥ b)", "relative_intensity": 0, "raman_active": true, "kinetic_energy": "Se 39%, K 35%, La 24%"}, {"frequency_cm-1": 99, "symmetry": "A (∥ b)", "relative_intensity": 2, "raman_active": true, "kinetic_energy": "Se 69%, Ge 15%", "motion": "bends GeSe₄ groups"}, {"frequency_cm-1": 101, "symmetry": "B (⊥ b)", "relative_intensity": 16, "raman_active": true, "kinetic_energy": "Se 45%, La 23%, Ge 22%"}, {"frequency_cm-1": 104, "symmetry": "A (∥ b)", "relative_intensity": 4, "raman_active": true, "kinetic_energy": "Se 78%", "motion": "bends GeSe₄ groups"}, {"frequency_cm-1": 105, "symmetry": "B (⊥ b)", "relative_intensity": 8, "raman_active": true, "kinetic_energy": "Se 86%", "motion": "turns GeSe₄ groups"}, {"frequency_cm-1": 111, "symmetry": "A (∥ b)", "relative_intensity": 0, "raman_active": true, "kinetic_energy": "La 37%, Se 30%, K 26%", "motion": "stretches La–Se"}, {"frequency_cm-1": 112, "symmetry": "B (⊥ b)", "relative_intensity": 83, "raman_active": true, "kinetic_energy": "La 51%, Se 38%"}, {"frequency_cm-1": 120, "symmetry": "A (∥ b)", "relative_intensity": 2, "raman_active": true, "kinetic_energy": "Se 55%, K 35%"}, {"frequency_cm-1": 121, "symmetry": "B (⊥ b)", "relative_intensity": 2, "raman_active": true, "kinetic_energy": "Se 89%", "motion": "bends GeSe₄ groups"}, {"frequency_cm-1": 123, "symmetry": "A (∥ b)", "relative_intensity": 20, "raman_active": true, "kinetic_energy": "Se 52%, K 25%, La 21%", "motion": "stretches La–Se"}, {"frequency_cm-1": 126, "symmetry": "B (⊥ b)", "relative_intensity": 61, "raman_active": true, "kinetic_energy": "K 76%, Se 23%"}, {"frequency_cm-1": 128, "symmetry": "A (∥ b)", "relative_intensity": 58, "raman_active": true, "kinetic_energy": "Se 69%, La 24%", "motion": "stretches La–Se"}, {"frequency_cm-1": 136, "symmetry": "B (⊥ b)", "relative_intensity": 6, "raman_active": true, "kinetic_energy": "Se 69%, La 28%", "motion": "stretches La–Se"}, {"frequency_cm-1": 140, "symmetry": "A (∥ b)", "relative_intensity": 20, "raman_active": true, "kinetic_energy": "Se 79%, La 17%", "motion": "bends GeSe₄ groups"}, {"frequency_cm-1": 147, "symmetry": "B (⊥ b)", "relative_intensity": 84, "raman_active": true, "kinetic_energy": "Se 84%", "motion": "bends GeSe₄ groups"}, {"frequency_cm-1": 154, "symmetry": "A (∥ b)", "relative_intensity": 1, "raman_active": true, "kinetic_energy": "Se 82%", "motion": "bends GeSe₄ groups"}, {"frequency_cm-1": 155, "symmetry": "B (⊥ b)", "relative_intensity": 32, "raman_active": true, "kinetic_energy": "Se 80%", "motion": "bends GeSe₄ groups"}, {"frequency_cm-1": 162, "symmetry": "A (∥ b)", "relative_intensity": 0, "raman_active": true, "kinetic_energy": "Se 75%, La 18%", "motion": "bends GeSe₄ groups"}, {"frequency_cm-1": 175, "symmetry": "B (⊥ b)", "relative_intensity": 17, "raman_active": true, "kinetic_energy": "Se 64%, La 32%", "motion": "stretches La–Se"}, {"frequency_cm-1": 216, "symmetry": "A (∥ b)", "relative_intensity": 0, "raman_active": true, "kinetic_energy": "Se 99%", "motion": "stretches Ge–Se symmetrically"}, {"frequency_cm-1": 218, "symmetry": "B (⊥ b)", "relative_intensity": 4, "raman_active": true, "kinetic_energy": "Se 99%", "motion": "stretches Ge–Se symmetrically"}, {"frequency_cm-1": 272, "symmetry": "A (∥ b)", "relative_intensity": 82, "raman_active": true, "kinetic_energy": "Ge 58%, Se 41%", "motion": "stretches Ge–Se antisymmetrically"}, {"frequency_cm-1": 274, "symmetry": "B (⊥ b)", "relative_intensity": 10, "raman_active": true, "kinetic_energy": "Ge 58%, Se 41%", "motion": "stretches Ge–Se antisymmetrically"}, {"frequency_cm-1": 283, "symmetry": "A (∥ b)", "relative_intensity": 14, "raman_active": true, "kinetic_energy": "Ge 59%, Se 40%", "motion": "stretches Ge–Se antisymmetrically"}, {"frequency_cm-1": 290, "symmetry": "B (⊥ b)", "relative_intensity": 39, "raman_active": true, "kinetic_energy": "Ge 59%, Se 39%", "motion": "stretches Ge–Se antisymmetrically"}, {"frequency_cm-1": 301, "symmetry": "B (⊥ b)", "relative_intensity": 100, "raman_active": true, "kinetic_energy": "Ge 64%, Se 36%", "motion": "stretches Ge–Se antisymmetrically"}, {"frequency_cm-1": 303, "symmetry": "A (∥ b)", "relative_intensity": 0, "raman_active": true, "kinetic_energy": "Ge 63%, Se 35%", "motion": "stretches Ge–Se antisymmetrically"}]}, "structure": {"cell": {"a": 6.903, "b": 7.039, "c": 8.914, "beta": 107.88}, "sites": [["K", "2a", 0.2432, 0, 0.4375], ["La", "2a", 0.2673, 0.0075, 0.9447], ["Ge", "2a", 0.2837, 0.4773, 0.1867], ["Se", "2a", 0.0844, 0.4312, 0.9218], ["Se", "2a", 0.0863, 0.4733, 0.3558], ["Se", "2a", 0.4707, 0.7332, 0.7632], ["Se", "2a", 0.4889, 0.7506, 0.2236]], "relaxed_in": "r²SCAN+rVV10", "starting_structure": "a calculated one from the Materials Project"}, "ground_state": {"method": "r²SCAN+rVV10", "program": "dft", "energy_above_hull_meV_per_atom": 0, "magnetic_order": "none"}, "notes_on_the_results": {"notes": ["The second strongest line, at 147 cm⁻¹, is 84% as strong as the strongest, so a small error could make them change places.", "The Born charges, as means over directions and each element's atoms, are 1.38 for K, 3.55 for La, 2.17 for Ge and −1.78 for Se. A line's dipole needn't follow from the mean Born charges, since their principal values run from 1.18 to 1.78 for K, from 2.24 to 4.65 for La, from 1.43 to 2.76 for Ge and from −2.51 to −1.05 for Se."]}, "run_times": {"this_property": ["r²SCAN+rVV10 finite-difference Γ-point phonons with their ground state (14 atoms, 36 k-points): 3.6 min on 16 vCPUs (AMD EPYC).", "r²SCAN DFPT permittivity and Born charges with their ground state (14 atoms, 36 k-points, 100-point k-mesh for the density and further k-points of its own for the field's response): 5.6 min on 16 vCPUs (Intel Xeon).", "Together these used 2.5 vCPU-hours."]}}